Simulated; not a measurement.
{"formula": "AlSb", "space_group": "F-43m", "property": "the gap in a hybrid that is tuned to an exact condition in this crystal", "method": {"name": "an optimally tuned hybrid, starting from the crystal as relaxed in r²SCAN+rVV10", "program": "Our DFT code; Quantum ESPRESSO 7.5 and the patched development version 8.0dev_s227 for the tuning; Wannier90 4.0.3", "run_in": "an optimally tuned hybrid with spin–orbit coupling", "in_general": "It is a PBE-based variant of Wing et al.'s hybrid (arXiv:2012.03278). Exact exchange has a share 1/ε∞ at long range. At short range it is tuned until removing an electron from a valence Wannier function costs its level's depth. Elements beyond Ni bring spin–orbit coupling. On 16 simple solids' measured cells, ours missed measured gaps by 0.13 eV on average, 0.4 at worst, allowing for omitted zero-point motion. Quantum ESPRESSO gives the energies, Wannier90 the function, pydefect the images' term and our DFT code the bands. Our own scripts find the share and the function's level and spread, and take spin–orbit coupling and off-mesh edges from a simpler hybrid.", "caveats": ["With r²SCAN's permittivity in place of a hybrid's, this version's gaps lay 0.1 eV under the published method's on average in 16 solids, and 0.3 eV under at most."]}, "notes": ["The crystal as relaxed in r²SCAN+rVV10 was calculated, with no atom moved, in a hybrid based on PBE whose share of exact exchange changes smoothly with the distance between electrons, from one value to another, and is half-way at 1.3 Å. That distance, set by a range parameter of 0.2 per bohr, is held fixed. Quantum ESPRESSO and Wannier90 tuned the share, and our DFT code gave the bands."], "structure": {"cell": {"a": 6.159}, "sites": [["Al", "4a", 0, 0, 0], ["Sb", "4c", 0.25, 0.25, 0.25]], "relaxed_in": "r²SCAN+rVV10", "starting_structure": "a measured one from the Crystallography Open Database"}, "values": {"band_gap_by_the_optimally_tuned_hybrid_in_eV": 1.66, "excess_of_the_least_direct_gap_over_the_band_gap_by_the_optimally_tuned_hybrid_in_eV": 0.54, "tuned_share_of_exact_exchange_at_short_range_in_%": 26.6, "spread_of_the_Wannier_function_that_it's_tuned_on_in_Å²": 3.82}, "notes_on_the_results": {"notes": ["At long range the share is 9.9%, the inverse of the electronic permittivity, which by perturbation theory in r²SCAN is 10.2.", "The share at short range was tuned on a Wannier function of the topmost isolated valence bands (3 per formula unit), the one whose mean level was highest in a first trial. Its centre is 0.41 Å from Sb, and its spread is 3.82 Å².", "In exact theory, taking an electron out of the highest filled level costs just that level's depth. A solid's bands are too spread out to show whether a hybrid obeys this, so it is asked of the function. In a cell of 26 atoms, with 0.22 eV added for the hole's periodic images, taking the electron out cost 0.03 eV more than the depth at a share of 24%, and 0.02 eV less than the depth at a share of 28%. A straight line through those gives the tuned share, 26.6%. An error of a tenth in the images' term would move that by 1.9 points.", "Band gap in the tuned hybrid, with spin–orbit coupling: 1.66 eV, indirect, from Γ to a point near k = (0.89, 0, 0). The least direct gap is 2.20 eV, at Γ. Without the coupling the band gap is 1.89 eV. Here k is in the reciprocal axes of the conventional cell."]}, "run_times": {"this_calculation": ["Our DFT code, r²SCAN DFPT permittivity and Born charges with their ground state (2 atoms, 6×6×6 k-mesh, 8×8×8 k-mesh for the field's response in a reduced basis): 19 s on 4 vCPUs (Intel Xeon).", "pydefect, image-charge correction: 2 s on 4 vCPUs (Intel Xeon).", "Our DFT code, PBE-based global hybrid single point with band energies (2 atoms, 6×6×6 k-mesh, bands at 3 k-points): 27 s on 16 vCPUs (Intel Xeon).", "Our DFT code, range-separated hybrid single point (2 atoms, 6×6×6 k-mesh): 4 s on 16 vCPUs (Intel Xeon).", "Our DFT code, r²SCAN+SOC single point with band energies (2 atoms, 5×5×5 k-mesh, with a search for the band edges over many further k-points): 8 s on 4 vCPUs (Intel Xeon).", "Our DFT code, PBE-based global hybrid+SOC single point with band energies (2 atoms, 6×6×6 k-mesh, bands at 1 k-point): 45 s on 16 vCPUs (Intel Xeon)."]}}